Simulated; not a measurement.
{"formula": "Rb3Na2HgF9", "space_group": "P-3m1", "property": "magnetocrystalline anisotropy and orbital moments", "method": {"name": "r²SCAN with spin–orbit coupling, by second variation with a local stand-in for r²SCAN's exchange–correlation kernel in the spins' response", "program": "dft", "known_error": "On 20 ferromagnetic metals in our tests, given their measured structures and orders, it had the measured easy direction for 15 and the anisotropy constant within a factor of two for 10, but another order can reverse its sign."}, "notes": ["These values belong to the calculated collinear order, which may well not be the real one, and another order would have others.", "The finest k-mesh has 1,152 points, with 142 empty bands and a smearing of 0.1 eV.", "An element's sites are numbered as they come in the structure.", "The remaining notes are on the crystal's structure and ground state.", "Without a U, r²SCAN can turn an insulating oxide or halide with moments into a metal.", "r²SCAN can give a metal moments that are too large, or that the real one lacks, and can choose the wrong order."], "caution": "The crystal's structure or ground state is in some doubt; see the notes after the results.", "structure": {"cell": {"a": 6.177, "c": 7.638}, "sites": [["Rb", "1a", 0, 0, 0], ["Rb", "2d", "1/3", "2/3", 0.2847], ["Na", "2d", "1/3", "2/3", 0.8381], ["Hg", "1b", 0, 0, 0.5], ["F", "3e", 0.5, 0, 0], ["F", "6i", 0.1596, 0.8404, 0.6591]], "relaxed_in": "r²SCAN", "starting_structure": "a calculated one from the Alexandria database"}, "values": {"anisotropy_constant_MJ_per_m3": null}, "ground_state": {"method": "r²SCAN", "program": "dft", "energy_above_hull_meV_per_atom": 22, "magnetic_order": "ferromagnetic"}, "notes_on_the_results": {"notes": ["None of the figures below is given as a value, since it is an oxide or a halide that comes out as a metal, which is often false and then spoils the anisotropy.", "Spin–orbit coupling is added to the collinear state by second variation. In r²SCAN the spin moments within atomic spheres are Hg 0.51, F1 0.09, F2 0.20 μB. The net spin moment gives μ₀M = 0.09 T.", "The easy axis comes out as c. Spins at right angles to it, along a, cost 0.060 meV per magnetic atom more, so K = 0.0381 MJ/m³, to within about 0.0270 from the k-points and their smearing.", "Orbital moments within atomic spheres, in second variation, with the spins along c and then along a, and positive where parallel to the atom's spin: Hg 0.198 and 0.197; F1 0.005 and 0.003; F2 −0.012 and −0.012 μB.", "The remaining notes are on the crystal's structure and ground state.", "The Hg ions lie on a symmetry axis and, by a rough count from the net moment, may have their d level partly filled. Uniform strains that split it led to no clearly lower state, but no run started from a Jahn–Teller distortion that alternates from ion to ion. So r²SCAN could have missed a gap that needs such a distortion, or an order of the orbitals or charges.", "The ground state's Fermi level lies about 0.2 eV below a gap of about 4.4 eV, with 2 holes between them for every 15 atoms."]}, "run_times": {"this_property": ["r²SCAN single point with force-theorem magnetic anisotropy, 2 runs (15 atoms, 144 k-points, spin-polarised): 31 s and 63 s (1,152-point k-mesh for the non-self-consistent bands) on 16 vCPUs.", "pymatgen, Ewald sums of magnetic dipoles: 1 s on 4 vCPUs (Intel Xeon).", "Together these used 25 vCPU-minutes."]}}